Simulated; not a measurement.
{"formula": "Sr5BiNi2O10", "space_group": "I4/mmm", "property": "a calculation that gave no result", "of": {"calculation": "magnetocrystalline anisotropy", "settings": {"functional": "r2SCAN", "self-consistent": false}}, "method": {"name": "magnetocrystalline anisotropy, for the crystal as relaxed in r²SCAN+U (U = 2.4 eV on Ni)", "program": "dft"}, "notes": ["The remaining notes are on the crystal's structure and ground state.", "r²SCAN+U can choose the wrong magnetic order, or give one to a crystal that really has none."], "caution": "The crystal's structure or ground state is in some doubt; see the notes after the results.", "structure": {"cell": {"a": 5.312, "c": 17.667}, "sites": [["Sr", "2a", 0, 0, 0], ["Sr", "8g", 0, 0.5, 0.151], ["Bi", "2b", 0, 0, 0.5], ["Ni", "4e", 0, 0, 0.2463], ["O", "4c", 0, 0.5, 0], ["O", "4e", 0, 0, 0.1353], ["O", "4e", 0, 0, 0.3751], ["O", "8f", 0.25, 0.25, 0.25]], "relaxed_in": "r²SCAN+U (U = 2.4 eV on Ni)", "starting_structure": "a calculated one from the Materials Project"}, "ground_state": {"method": "r²SCAN+U", "program": "dft", "energy_above_hull_meV_per_atom": 67, "magnetic_order": "ferromagnetic"}, "notes_on_the_results": {"notes": ["The anisotropy is not settled, since the spins' response to spin–orbit coupling could not be solved.", "The remaining notes are on the crystal's structure and ground state.", "The crystal comes out as a metal with its U, which suits insulators: a U favours moments, and an order of charges or orbitals that would open a gap can be missed."]}, "run_times": {"this_calculation": ["r²SCAN single point with force-theorem magnetic anisotropy, stopped by an error (18 atoms, 147 k-points, spin-polarised): 36 s on 16 vCPUs (AMD EPYC)."]}}